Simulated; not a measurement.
{"formula": "Ba3Ni2Sb4", "space_group": "C2/m", "property": "optical response and colour of a metal", "method": {"name": "r²SCAN+rVV10", "program": "dft", "known_error": "In our tests on 21 metals, its reflectance near 633 nm missed the measured one by 4 percentage points in the median, but by 19 to 28 in copper, TiN and AuAl₂, and in an earlier test by 38 in VN."}, "notes": ["The spectrum is that of independent particles, without local fields or spin–orbit coupling. The free electrons' damping isn't calculated, but taken as 0.1 eV. The transitions between bands are smeared by 0.1 eV, and their lifetimes, which would smooth peaks and dips, are left out.", "A reflectance is a flat surface's at normal incidence, and the colour is that of its mirror reflection in daylight. They and ε are means over polarisations. The film is free-standing and has that mean ε, and the sunlight is AM1.5G. The sphere is far smaller than the wavelength, and a value for a range is a mean over photon energy. The dip is the lowest clear local minimum from 390 to 750 nm, and its place is only rough.", "The lowest plasmon is taken as the first energy at which ε₁ rises through zero with an ε₂ under 2, or under 5 if that zero is sharp. The strongest peak of energy loss can lie far higher. Over 8 eV ε₁ often grazes zero, so the plasmon can be many eV wide, and another zero could have counted. Its energy hasn't been tested against measurement."], "values": {"unscreened_plasma_energy_of_free_electrons_eV": 2.77, "least_unscreened_plasma_energy_over_polarisations_eV": 1.13, "polarisation_of_plasmon_and_onset": "in the direction in which the crystal conducts best", "lowest_plasmon_eV": 11.33, "interband_onset_eV": null, "reflectance_percent": {"450 nm": 33, "550 nm": 33, "633 nm": 32, "650 nm": 32}, "permittivity_at_633_nm": {"ε1": 4.8, "ε2": 8.3}, "dip_in_reflectance": {"wavelength_nm": 410, "reflectance_percent": 32}, "interband_ε2": {"0.5 eV": 21, "0.75 eV": 14, "1 eV": 11, "1.25 eV": 9.2, "1.5 eV": 8.5, "2 eV": 8.3, "3 eV": 7.6, "5 eV": 6.8}, "colour_CIELAB": {"L*": 64, "a*": -1, "b*": 0, "C*": 1}, "sunlight_absorbed_by_an_opaque_piece_percent": 60, "daylight_through_a_10_nm_film_percent": 46, "width_of_hyperbolic_range_eV": 0.24, "absorption_of_a_small_sphere_in_water_um2_per_um3": {"400 to 700 nm": 17, "700 to 1350 nm": 11}, "mean_interband_ε2_from_800_to_2500_nm": 12}, "structure": {"cell": {"a": 17.739, "b": 4.534, "c": 7.761, "beta": 114.23}, "sites": [["Ba", "2a", 0, 0, 0], ["Ba", "4i", 0.1468, 0, 0.5945], ["Ni", "4i", 0.3355, 0, 0.0438], ["Sb", "4i", 0.207, 0, 0.1161], ["Sb", "4i", 0.48, 0, 0.3039]], "relaxed_in": "r²SCAN+rVV10", "starting_structure": "a calculated one from the Alexandria database"}, "ground_state": {"method": "r²SCAN+rVV10", "program": "dft", "energy_above_hull_meV_per_atom": 114, "magnetic_order": "none"}, "notes_on_the_results": {"notes": ["The free electrons' plasma energy is 2.77 eV (3.8 along b, 2.7 at 47° from a and 1.1 at 23° from c). The plasmon is given for light polarised in the direction in which the crystal conducts best. That polarisation's ε₁ first rises through zero at 1.62 eV, but with an ε₂ of 5.6 that is too damped to count as a plasmon. The lowest zero that is sharp, or has little loss, is the plasmon at 11.33 eV.", "For light polarised in the direction in which the crystal conducts best, the ε₂ of the transitions between bands is already over 1 at 0.3 eV, the lowest energy that is looked at, so no onset is given. A clear window, in which it stays under 1 just above the plasmon, is looked for only where the plasmon lies under 5 eV.", "At 633 nm, by axis, ε is 3.0 + 5.7i along b, 4.1 + 11i at 39° from a and 7.5 + 7.7i at 14° from c. Depending on the polarisation, the reflectance runs from 26 to 41%, a contrast of 15 points.", "The absorption of a small sphere of it in water has no strong, clear peak between 0.5 and 5 eV, but rises to 57 μm² per μm³ by 5 eV. The sphere's plasmon needs ε₁ near −3.5 and a small ε₂.", "From 0.78 eV to 1.02 eV the crystal is hyperbolic: ε₁ is negative for one polarisation and positive for another, and in both larger in size than ε₂. The loss matters least at 0.92 eV, where ε is −14 + 12i along b and 11 + 9.5i at 10° from c. Its lower end is set by the positive ε₁, and just beyond it ε is 9.3 + 9.4i at 13° from c. Its upper end is set by the negative ε₁, and just beyond it ε is −10 + 10i along b."]}, "run_times": {"this_property": ["r²SCAN+rVV10 single point with independent-particle optics (9 atoms, 240 k-points, 120-point k-mesh for the optics, 167 bands, k·p interpolation between the k-points): 49 s on 16 vCPUs (AMD EPYC)."]}}